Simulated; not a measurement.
{"formula": "Bi2Se2S", "space_group": "Pnma", "property": "point defect", "of": {"defect": "S on Bi's site", "site": ["Bi", "4c", 0.0131, 0.25, 0.1656]}, "method": {"name": "HSE06 supercell at one k-point, with the atoms held where r²SCAN+rVV10 left them after a search in PBEsol, and corrected for its size", "program": "VASP 6.6.1, with our DFT code for the band gap and the permittivities, and pydefect 0.10.1 for the correction"}, "notes": ["Charges from +1 to −1 were calculated, in a supercell of 60 atoms whose images lie 11.4 Å apart. There, at one mean-value k-point, away from Γ, VASP relaxed twelve defect structures with PBEsol, and then, with r²SCAN+rVV10, the best at each charge that the defect held. A relaxation stops, often at its first step in the second functional, once it is predicted to gain under 4 meV more in the first or 8 meV in the second, and that gain is counted. One that runs out of steps may have up to 50 meV left. The size correction (after Kumagai and Oba) uses a static permittivity of 21 to 110 by axis. Of two sites it is on the one that is lowest at a charge of +1, by 0.00 eV in PBEsol. Its other charges were started only there, and on another site its levels may differ.", "Only the nearest neighbours are listed, so longer bonds may be left out.", "The remaining notes are on the crystal's structure and ground state.", "Without spin–orbit coupling, the gap in r²SCAN+rVV10 of a compound of Pb, Bi or Po can be far wider than the real one, as it is in PbTe and Bi₂Te₃.", "With spin–orbit coupling a gap in r²SCAN+rVV10 is usually too narrow, so it needn't be nearer the real one than the gap without."], "caution": "The crystal's structure or ground state is in some doubt; see the notes after the results.", "values": {"host_band_gap_eV": 1.54, "stable_charges": [1, -1], "transition_levels": [{"charges": "+1/-1", "above_valence_band_eV": 0.64, "below_conduction_band_eV": 0.9}]}, "structure": {"cell": {"a": 11.651, "b": 4.084, "c": 11.366}, "sites": [["Bi", "4c", 0.0131, 0.25, 0.1656], ["Bi", "4c", 0.3387, 0.25, 0.9627], ["Se", "4c", 0.0526, 0.25, 0.6337], ["Se", "4c", 0.2217, 0.25, 0.2994], ["S", "4c", 0.3815, 0.25, 0.5546]], "relaxed_in": "r²SCAN+rVV10", "starting_structure": "a calculated one from the Materials Project"}, "ground_state": {"method": "r²SCAN+rVV10", "program": "our DFT code", "energy_above_hull_meV_per_atom": 9, "magnetic_order": "none"}, "notes_on_the_results": {"notes": ["VASP then ran HSE06 on three of the defect's structures and on the perfect cell, with the atoms held. Those are the states that were stable in r²SCAN or might become so, and the hybrid hasn't tested any other charge. The valence-band top is the perfect cell's highest level, moved by r²SCAN's step from its k-point to the true top, and the gap of 1.5 eV is HSE06's by our DFT code. These values leave out spin–orbit coupling, which narrows the ground state's gap by 0.47 eV.", "As the Fermi level rises through the gap, the defect's charge goes from +1 to −1. (+1/−1) lies 0.64 eV above the valence-band top and 0.90 eV below the conduction-band bottom. It takes more than one electron at once (negative U), and there the charge 0 lies 0.43 eV higher.", "Counting from the valence-band top, the study from r²SCAN+rVV10's energies, in the same gap, has (+1/−1) at 0.54 eV.", "At a charge of +1, it has 2 S at 2.06 Å and 1 Se at 2.32 Å, where Bi had 3 S at 2.70 to 2.93 Å and 4 Se at 2.87 to 3.42 Å (of which 3 Se are now 3.45 to 4.07 Å away and 1 S is now 3.43 Å away), and lies 0.7 Å off the site. At a charge of −1, it has 2 S at 2.05 to 2.10 Å and 2 Se at 3.24 to 3.34 Å, where Bi had 3 S at 2.70 to 2.93 Å and 4 Se at 2.87 to 3.42 Å (of which 2 Se are now 3.83 to 4.05 Å away and 1 S is now 3.55 Å away), and lies 1.1 Å off the site.", "The remaining notes are on the crystal's structure and ground state.", "The crystal lies 9 meV per atom above another structure of this formula, one built by analogy with a form of Bi₂Te₂S, in space group R-3m.", "The ground state's band edges weren't searched for again with spin–orbit coupling, so its gap with that may be too wide."], "on_the_method": {"known_error": "This sort of defect wasn't checked systematically, but donors' levels deeper than 0.1 eV were 0.3 eV from measured ones on average, and anion vacancies' 0.5 eV."}}, "run_times": {"this_property": ["Our DFT code, r²SCAN single point, 2 runs (20 atoms): 18 s (20 k-points) and 24 s (84 k-points) on 4 vCPUs.", "Our DFT code, r²SCAN single point with band energies, 3 runs (20 atoms, 20 k-points): from 26 s (bands at 24 k-points) to 33 s (bands at 18 k-points) on 4 vCPUs (Intel Xeon), summing to 91 s.", "Our DFT code, HSE06 single point with band energies (20 atoms, 32 k-points, bands at 4 k-points): 3.4 min on 32 vCPUs (AMD EPYC).", "Our DFT code, r²SCAN single point with band energies (20 atoms, 63 k-points, bands at 4 k-points): 36 s on 4 vCPUs (AMD EPYC).", "Our DFT code, r²SCAN DFPT Γ-point phonons, permittivity and Born charges with their ground state (20 atoms, 40 k-points, further k-points of its own for the field's response): 3.8 min on 16 vCPUs (AMD EPYC).", "pydefect, finite-size charge corrections, 13 runs: 2 to 4 s each on 4 vCPUs, summing to 44 s.", "Its runs, timed or not, include those on the perfect crystal, and the semilocal search for the defect's structures."]}}